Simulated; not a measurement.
{"formula": "YbHfRh2", "space_group": "P4/mmm", "property": "Bader charges", "method": {"name": "r²SCAN, with Bader's analysis of the density", "program": "our DFT code", "known_error": "In our tests on over 100 crystals, our DFT code's and VASP's mean charges of an element differed by 0.01 e in the median, and by about 0.3 e at most, in perchlorates, where our DFT code's match a calculation with all the electrons."}, "notes": ["A Bader charge is not an oxidation state: in a salt it's usually smaller, and in an alloy it also counts how the atoms share the space.", "Our own script averages the atoms' charges, and gives any maximum of the density on a bond between two like atoms of a non-metal or metalloid to those atoms.", "Electrons between the atoms, as in an electride, count as an atom's unless the density has a maximum there.", "The values leave out spin–orbit coupling.", "The remaining notes are on the crystal's structure and ground state.", "r²SCAN binds trivalent Yb too weakly, by about 0.6 eV for each Yb atom beyond its usual error, and divalent YbCl₂ by 0.4, in our tests against measurement. It also puts Yb's filled 4f levels too high, which narrows the gap of a compound of divalent Yb or closes it."], "caution": "The crystal's structure or ground state is in some doubt; see the notes after the results.", "structure": {"cell": {"a": 3.246, "c": 6.939}, "sites": [["Yb", "1a", 0, 0, 0], ["Hf", "1b", 0, 0, 0.5], ["Rh", "2h", 0.5, 0.5, 0.2795]], "relaxed_in": "r²SCAN", "starting_structure": "a guess, made by putting other elements into another crystal's structure, and relaxing or resizing it with learned potentials"}, "values": {"mean_charges_e": {"Yb": 1.31, "Hf": 1.68, "Rh": -1.49}, "mean_basin_volumes_Å3": {"Yb": 15.2, "Hf": 12.8, "Rh": 22.5}}, "ground_state": {"method": "r²SCAN", "program": "our DFT code", "energy_above_hull_meV_per_atom": 0, "magnetic_order": "ferromagnetic", "kind_of_order_is_decided_in_this_method": false}, "notes_on_the_results": {"notes": ["The remaining notes are on the crystal's structure and ground state.", "The magnetic order is undecided, since the lowest states are too close to rank with confidence. DFT often gives a metal weak moments that the real one lacks, so this one's may not be real.", "Spin–orbit coupling takes the ground state's density of states at the Fermi level from 1.29 to 1.67 per eV per atom. So large a change may come from a sharp peak, and is then unreliable.", "Spin–orbit coupling takes the ground state's largest spin moment from 0.35 to 0.22 μB."]}, "run_times": {"this_property": ["Our DFT code, r²SCAN single point with Bader charges (4 atoms, 2,800 k-points, spin-polarised): 1.8 min on 4 vCPUs (AMD EPYC)."]}}